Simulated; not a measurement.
{"formula": "Ni15IrGe4", "space_group": "P4/mmm", "property": "magnetic ground state among collinear orders", "method": {"name": "r²SCAN", "program": "dft", "known_error": "On metals of V to Ni other than oxides and halides in our tests, it told rightly whether a magnet has a net moment or is an antiferromagnet in 82 of 96, made strong magnets' net moments 14% too large on average, and gave moments to 13 of 22 that have no magnetic order. Its competing phases and elements may have used any of our builds. Put on one zero, their energies agreed within 0.13 meV per atom in nine of ten, but about one magnetic run in fifty ended in another state."}, "notes": ["The moments are spins alone, and a site's is that within a sphere whose radius is about 0.4 of its atom's shortest bond.", "A label such as Ni1 counts that element's sites, in the structure's order.", "The values with spin–orbit coupling rest on a further run, with no atom moved and the spins started along c. All the others leave it out.", "Moments that are too large can reverse the polarisation's sign, as they do in iron.", "In our tests r²SCAN made most magnetic metals' net moments too large, a few by over half. A weak moment can be several times too large, and even a large one may not be real.", "The magnetic orders were compared without spin–orbit coupling, which is strong on Ir, and can change which is lowest."], "caution": "Some of these results are doubtful; see the notes after them.", "structure": {"cell": {"a": 3.549, "c": 17.737}, "sites": [["Ni", "1a", 0, 0, 0], ["Ni", "2e", 0, 0.5, 0.5], ["Ni", "2g", 0, 0, 0.2025], ["Ni", "2g", 0, 0, 0.4008], ["Ni", "4i", 0, 0.5, 0.1024], ["Ni", "4i", 0, 0.5, 0.3015], ["Ir", "1c", 0.5, 0.5, 0], ["Ge", "2h", 0.5, 0.5, 0.2029], ["Ge", "2h", 0.5, 0.5, 0.4008]], "relaxed_in": "r²SCAN", "starting_structure": "a calculated one from the Alexandria database"}, "values": {"magnetic_order": "ferromagnetic", "kind_of_order_is_decided_in_this_method": false, "net_moment_μB_per_formula_unit": 4.81, "magnetisation_T": 0.25, "site_moments_μB": {"Ni1": 0.66, "Ni2": 0.12, "Ni3": 0.31, "Ni4": 0.12, "Ni5": 0.61, "Ni6": 0.04, "Ir": 0.82}, "spin_polarisation_at_fermi_level_percent": -51, "with_spin_orbit": {"sizes_of_spin_moments_μB": {"Ni": {"from": 0.03, "to": 0.61}, "Ir": 0.78}, "net_spin_moment_μB_per_formula_unit": 4.57}, "without_it_on_the_same_k_points": {"sizes_of_spin_moments_μB": {"Ni": {"from": 0.05, "to": 0.7}, "Ir": 0.86}, "net_spin_moment_μB_per_formula_unit": 5.09}, "list_of_orders": [{"order": "parallel spins", "energy_meV_per_magnetic_atom": 0}, {"order": "spins opposed in none of the Ni5–Ni5 pairs at 2.51 Å, none of the Ni1–Ni5 pairs at 2.54 Å and all of the Ni3–Ni3 pairs at 10.55 Å", "energy_meV_per_magnetic_atom": 1.7}, {"order": "spins opposed in half of the Ni5–Ni5 pairs at 2.51 Å (0.4 μB on only 4/7 of the Ni and no moment on Ir)", "energy_meV_per_magnetic_atom": 31}]}, "ground_state": {"method": "r²SCAN", "program": "dft", "energy_above_hull_meV_per_atom": 28}, "notes_on_the_results": {"notes": ["By their coarse meshes of k-points, the list's energies can be several meV off.", "The polarisation is averaged over about 0.1 eV, and is negative since it favours the minority spin.", "The magnetic order is undecided, since the lowest states are too close to rank with confidence. One of them has opposed spins and no net moment, and the values are for another.", "This is the lowest state found from 17 collinear starts. The list's distances and energies, per magnetic atom, are from rougher runs with fewer k-points, on the structure relaxed from parallel spins. With the full k-points, and relaxed only where that promised a gain, the best other state lies 1.4 meV per magnetic atom higher. The list leaves out further states, from +35 up. The atoms that count as magnetic here are 1/3 of the Ni and all of the Ir."]}}